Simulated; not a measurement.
{"formula": "Nb2PS10", "space_group": "P2_12_12", "property": "point defect", "of": {"defect": "As on S's site", "site": ["S", "4c", 0.1704, 0.1074, 0.596]}, "method": {"name": "HSE06 supercell at one k-point, with the atoms held where r²SCAN+rVV10 left them after a search in PBEsol, and corrected for its size", "program": "VASP 6.6.1, with our DFT code for the band gap and the permittivities, our DFT code for the search for higher spins, and pydefect 0.10.1 for the correction", "known_error": "Only two deep acceptors' levels were checked, which were 0.06 and 0.13 eV deeper than measured."}, "notes": ["Only the nearest neighbours are listed, so longer bonds may be left out.", "The remaining notes are on the crystal's structure and ground state.", "The gap in r²SCAN+rVV10 is typically 20 to 30% too narrow, by our tests."], "structure": {"cell": {"a": 12.991, "b": 13.84, "c": 7.195}, "sites": [["Nb", "4c", 0.0827, 0.2457, 0.4394], ["Nb", "4c", 0.2093, 0.748, 0.4314], ["P", "4c", 0.0571, 0.6539, 0.1226], ["S", "4c", 0.0601, 0.6187, 0.3997], ["S", "4c", 0.0663, 0.8128, 0.6464], ["S", "4c", 0.0655, 0.8765, 0.3901], ["S", "4c", 0.0716, 0.5327, 0.9455], ["S", "4c", 0.0736, 0.2718, 0.0804], ["S", "4c", 0.1508, 0.357, 0.6815], ["S", "4c", 0.1704, 0.1074, 0.596], ["S", "4c", 0.1902, 0.7238, 0.0713], ["S", "4c", 0.2001, 0.3869, 0.4196], ["S", "4c", 0.2211, 0.1325, 0.3328]], "relaxed_in": "r²SCAN+rVV10", "starting_structure": "a measured one from the Crystallography Open Database"}, "values": {"host_band_gap_eV": 2.36, "stable_charges": [1, 0, -1], "transition_levels": [{"charges": "+1/0", "above_valence_band_eV": null, "below_conduction_band_eV": null}, {"charges": "0/-1", "above_valence_band_eV": 1.21, "below_conduction_band_eV": 1.15}]}, "ground_state": {"method": "r²SCAN+rVV10", "program": "our DFT code", "energy_above_hull_meV_per_atom": 0, "magnetic_order": "none"}, "notes_on_the_results": {"notes": ["Charges from +1 to −1 were calculated, in a supercell of 104 atoms whose images lie 14.4 Å apart. There, at one mean-value k-point, away from Γ, VASP relaxed ten defect structures with PBEsol, and then, with r²SCAN+rVV10, the best at each charge that the defect held. A relaxation stops, often at its first step in the second functional, once it is predicted to gain under 4 meV more in the first or 8 meV in the second, and that gain is counted. One that runs out of steps may have up to 50 meV left. The size correction (after Kumagai and Oba) uses a static permittivity of 4.8 to 7.5 by axis. Of three sites it is on the one that is lowest at a charge of −1, by 0.33 and 0.37 eV in PBEsol. Its other charges were started only there, and on another site its levels may differ. Of the ten sites that S has, only three were calculated.", "VASP then ran HSE06 on three of the defect's structures and on the perfect cell, with the atoms held. Those are the states that were stable in r²SCAN or might become so, and the hybrid hasn't tested any other charge. The valence-band top is the perfect cell's highest level, moved by r²SCAN's step from its k-point to the true top, and the gap of 2.4 eV is HSE06's by our DFT code.", "As the Fermi level rises through the gap, the defect's charge goes from +1 to 0, then −1. (0/−1) lies 1.21 eV above the valence-band top and 1.15 eV below the conduction-band bottom.", "At a charge of −1, it has 1 S at 2.21 Å and 2 Nb at 2.61 Å, where S had 1 S at 2.03 Å and 2 Nb at 2.50 Å. At a charge of 0, with one unpaired electron and 90% of the atoms' spin on two Nb, it has 1 S at 2.23 Å and 2 Nb at 2.58 to 2.64 Å, where S had 1 S at 2.03 Å and 2 Nb at 2.50 Å. At a charge of +1, it has 1 S at 2.23 Å and 2 Nb at 2.54 to 2.69 Å, where S had 1 S at 2.03 Å and 2 Nb at 2.50 Å.", "Where a closed shell's last filled and first empty orbitals lay close in energy and were at least partly localised, our DFT code relaxed it in r²SCAN+rVV10 both without spin and as a triplet. For the charge of +1, where they lay 0.33 eV apart, the triplet puts a hole into the valence band, and so isn't counted as a state of the defect; its total energy is 0.08 eV higher than the closed shell's. With the true, wider gap the defect might hold such a triplet, so the spin at +1 is unsure in r²SCAN+rVV10. Our DFT code then ran HSE06 on both spins, each held at its own structure in r²SCAN+rVV10. In HSE06 the triplet at +1 puts a carrier into a band. At the closed shell's structure instead, the triplet puts a carrier into a band. No state with opposed spins and no net moment was sought.", "With two or more holes, this defect may have a lower structure than the search found, since the atoms around it can then bond or move in more ways than were tried. So the values that this is likeliest to change aren't given, and the others are for the structures that were found."]}, "run_times": {"this_property": ["Our DFT code, r²SCAN single point (52 atoms, 8 k-points): 29 s on 4 vCPUs (Intel Xeon 6975P-C).", "Our DFT code, r²SCAN single point (52 atoms, 32 k-points): 21 s on 16 vCPUs (AMD EPYC).", "Our DFT code, r²SCAN single point with band energies, 2 runs (52 atoms, 8 k-points): 4 s (bands at 36 k-points) and 5 s (bands at 52 k-points) on one H100 GPU.", "Our DFT code, r²SCAN single point with band energies, 4 runs (52 atoms): from 34 s (16 k-points, bands at 4 k-points) to 1.9 min (8 k-points, bands at 8 k-points) on 4 vCPUs, summing to 4.8 min.", "Our DFT code, HSE06 single point with band energies (52 atoms, 4 k-points, bands at 3 k-points): 6.0 min on 32 vCPUs (AMD EPYC).", "Our DFT code, r²SCAN DFPT Γ-point phonons, permittivity and Born charges with their ground state (52 atoms, 16 k-points, further k-points of its own for the field's response): 8.5 min on 16 vCPUs (AMD EPYC).", "pydefect, finite-size charge corrections, 15 runs: 2 to 4 s each on 4 vCPUs, summing to 44 s.", "Our DFT code, r²SCAN+rVV10 relaxation of a supercell's atoms, to compare its spins (104 atoms, 1 k-point, 3 steps): 4.8 min on 4 vCPUs (Intel Xeon).", "Our DFT code, r²SCAN+rVV10 relaxation of a supercell's atoms, to compare its spins (104 atoms, 1 k-point, spin-polarised, 5 steps): 96 s on 16 vCPUs (Intel Xeon).", "Our DFT code, HSE06 single point of a supercell, to compare its spins, 3 runs (104 atoms, 1 k-point): from 2.6 min to 7.7 min (spin-polarised) on 4 vCPUs (Intel Xeon), summing to 17 min.", "Its runs, timed or not, include those on the perfect crystal, and the semilocal search for the defect's structures."]}}